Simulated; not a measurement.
{"formula": "Gd2TeS2", "space_group": "P-3m1", "property": "relaxed structure and formation energy", "method": {"name": "r²SCAN+rVV10", "program": "dft"}, "notes": ["A learned potential took the relaxation's first steps, and DFT finished it. No distortion of lower symmetry was looked for, except any that an order of spins or orbitals brings, so the crystal may be unstable against one.", "The values with spin–orbit coupling rest on a further run, with no atom moved and the spins started along c. All the others leave it out.", "The hull is built from a list of measured and predicted phases of these elements, in the same method. Most of those were relaxed by a learned potential and then loosely by DFT, which in a few left the potential's cell as it was.", "Its gap is called direct or indirect in the zone of the magnetic cell, which is twice as large as the crystal's primitive cell and folds its bands.", "The gap in r²SCAN+rVV10 is typically 20 to 30% too narrow, by our tests.", "With spin–orbit coupling a gap in r²SCAN+rVV10 is usually too narrow, so it needn't be nearer the real one than the gap without.", "r²SCAN+rVV10 can choose the wrong magnetic order, or give one to a crystal that really has none."], "structure": {"cell": {"a": 4.51, "c": 7.633}, "sites": [["Gd", "2d", "1/3", "2/3", 0.2673], ["Te", "1a", 0, 0, 0], ["S", "2d", "1/3", "2/3", 0.6347]], "relaxed_in": "r²SCAN+rVV10", "before_relaxation": {"source": "a calculated one from the Open Quantum Materials Database", "space_group": "P-3m1", "cell": {"a": 4.534, "c": 7.66}, "sites": [["Gd", "2d", "1/3", "2/3", 0.2687], ["Te", "1a", 0, 0, 0], ["S", "2d", "1/3", "2/3", 0.6356]]}}, "values": {"formation_energy_eV_per_atom": -2.142, "energy_above_hull_meV_per_atom": 2, "cohesive_energy_eV_per_atom": 5.59, "band_gap_eV": 1.86, "gap_is_direct": false, "least_direct_gap_eV": 2.03, "density_g_per_cm3": 6.25, "volume_Å3_per_atom": 26.89, "magnetic_order": "antiferromagnetic", "kind_of_order_is_decided_in_this_method": true, "net_moment_μB_per_formula_unit": 0.0, "formation_energy_with_spin_orbit_eV_per_atom": -2.138, "band_gap_with_spin_orbit_eV": 1.76, "dimensions_of_bonding": 3, "is_polar": false, "nearest_neighbours_Å": {"Gd–S": 2.71, "Gd–Te": 3.31}, "neighbours": {"Gd": "4 S (3 at 2.71 and 1 at 2.80 Å) and 3 Te at 3.31 Å", "Te": "6 Gd at 3.31 Å", "S": "4 Gd (3 at 2.71 and 1 at 2.80 Å)"}, "lowest_mixture_of_other_formulas": [{"formula": "Gd2S3", "space_group": "Pnma", "share_of_atoms": 0.667, "formation_energy_eV_per_atom": -2.392, "structure_is_from": "the Materials Project"}, {"formula": "Gd2Te3", "space_group": "Pnma", "share_of_atoms": 0.333, "formation_energy_eV_per_atom": -1.648, "structure_is_from": "the Materials Project"}], "energy_above_that_mixture_meV_per_atom": 2}, "notes_on_the_results": {"notes": ["Through its 3 Te and 4 S, Gd shares edges with 12 Gd, and corners with 3 Gd.", "The formation energy is relative to ferromagnetic hcp Gd, trigonal Te and orthorhombic S₈.", "Another structure of this formula, one built by analogy with a form of Tb₂TeS₂, in space group Immm, lies 30 meV per atom above the crystal.", "The relaxed crystal is itself among the listed phases, one built by analogy with a form of Nd₂TeS₂."], "on_the_method": {"known_error": "On compounds with a large volume per atom in our tests, it missed measured formation enthalpies by 0.06 eV per atom and volumes by 1.7% on average. Its competing phases and elements may have used any of our builds. Put on one zero, their energies agreed within 0.13 meV per atom in nine of ten, but about one magnetic run in fifty ended in another state."}}, "run_times": {"relaxation_and_ground_state": ["The learned potential PET-OMat, first guess at the structure, which DFT may not use (5 atoms): 9 s on 4 vCPUs (Intel Xeon).", "r²SCAN+rVV10 single point, 11 runs (spin-polarised): from 7 s (5 atoms, 75 k-points, light settings) to 15 s (5 atoms, 320 k-points) on 4 vCPUs, summing to 2.0 min.", "r²SCAN+rVV10 single point (10 atoms, 160 k-points, spin-polarised): 10 s on 16 vCPUs (AMD EPYC).", "r²SCAN+rVV10 relaxation (5 atoms, 75 k-points, spin-polarised, 5 steps): 24 s on 4 vCPUs (Intel Xeon).", "r²SCAN+rVV10 single point with band energies, 2 runs (10 atoms, 160 k-points, spin-polarised): 15 s (bands at 65 k-points) and 16 s (bands at 14 k-points) on 16 vCPUs (AMD EPYC).", "r²SCAN+rVV10 single point with band energies (10 atoms, 24 k-points, bands at 14 k-points, spin-polarised): 13 s on 4 vCPUs (Intel Xeon).", "r²SCAN+rVV10+SOC single point with band energies, 2 runs (10 atoms, 24 k-points): 16 s (with a search for the band edges over many further k-points) and 23 s (bands at 14 k-points) on 16 vCPUs (AMD EPYC).", "Together these used 32 vCPU-minutes."]}}